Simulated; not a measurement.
{"material": "Ir on ZnS(110)", "family": "semiconductors under one contact", "design": {"semiconductor": "ZnS", "face": "(110)", "contact": "Ir"}, "name": "Ir on ZnS(110)", "semiconductor": "ZnS", "semiconductor_face": "(110)", "contact": "Ir", "contact_structure": "fcc", "contact_space_group": "Fm-3m", "spin": "none, so any magnetic order is left out", "terminating_element": null, "segregated_element": null, "method": "Periodic cells of alternating semiconductor and contact, each with two interfaces and its own orientation of the contact, which takes the strain. The learned potential PET-MAD chose each cell's endings and arrangement. Our DFT code then relaxed all but the semiconductor's middle in r²SCAN (PAW, 480 eV). A barrier joins r²SCAN's Fermi level to the bulk's HSE06 band edges through the electrostatic potential in that middle, with spin–orbit coupling in the valence edge. It and the interface energy are means of the cell's two interfaces. The interface energy is against the bulk semiconductor and the strained contact, whose strain energy is the learned potential's, at the chemical potentials given, and against the pure element for any added atoms. A relaxation has settled once its forces are under 0.12 eV/Å and the next step promises under 0.03 eV, or once they are under 0.35 eV/Å and two steps have gained under 0.03 eV.", "check_against_measurements": {"summary": "The calculated electron barriers were compared with 84 published values, for cleanly laid metals and a few silicides on 16 semiconductors, and their difference between two semiconductors under one contact was 0.42 eV off (root mean square), or 0.38 eV without two partly finished cases. Diamond, SiC, GaN and ZnO were then set aside, as their barriers had been 0.6 to 1.2 eV off in separate checks of changing the contact, and on the other eleven it was 0.30 eV off, against 0.58 eV for predicting none, with barriers that were 0.16 eV too low on average, and nearly 0.4 eV on ZnS, ZnTe and CdTe. The difference between two contacts on one III–V crystal was worse than predicting none, and so was that between two nitrides or other such compounds on Si or Ge. On Ge, counting a later comparison, six of the seven contacts that were calculated under 0.35 eV measure 0.49 to 0.60. The ordered alloys, InAs, GaSb, AlSb, AlP, BP, BAs, BeTe, CdSe, the polar faces of CdS, compound contacts on any of these but Si and Ge, hole barriers, interface energies and the effect of changing the face are unchecked.", "properties": {"electron barrier": {"bar": "missed, with an error in a change of 0.42 eV, against a bar of 0.40 and 1.50 for predicting no change, once two partly finished cases are counted", "least_change_taken_as_resolved": "0.45 eV"}}, "failed": {"a barrier's change between two contacts on one III–V crystal": "an error in a change of 0.22 eV, against a bar of 0.40 and 0.17 for predicting no change", "a barrier's change between two nitrides or other such compounds on Si or Ge": "an error in a change of 0.36 eV, against a bar of 0.40 and 0.26 for predicting no change"}}, "notes": ["every interface is clean and at 0 K; the search lets the outer 3 to 4 Å of each crystal mix, which for a reactive metal can take up most or all of the contact, as that may be only 11 Å thick", "the search is short and can miss the lowest arrangement, and the barriers have no image lowering or band bending", "the k-mesh is shifted to leave out the zone's centre, so states at a band's very edge aren't sampled; a negative barrier means that the Fermi level lies in the band, and its size is rough", "VASP supplied the band edges' small steps from the k-mesh to the true extrema, and the spin–orbit shift"], "electron_barrier_eV": 1.29, "hole_barrier_eV": 2.07, "hse06_band_gap_eV": 3.36, "interface_energy_J_per_m2": 1.8, "values_are": "means over the cells", "cells_without_a_result": 0, "barrier_standard_error_eV": 0.12, "barrier_standard_error_is": "from these cells' scatter", "chemical_potentials_against_the_elements_eV": {"Zn": -0.98, "S": -0.98, "Ir": 0.0}, "cells": [{"contact_face": "(110)", "contact_strains_percent": [-0.9, -0.9], "area_angstrom2": 41.1, "formula": "Ir40S26Zn26", "electron_barrier_eV": 1.19, "hole_barrier_eV": 2.17, "interface_energy_J_per_m2": 1.66, "k_mesh": [4, 4, 1], "largest_force_eV_per_angstrom": 0.048, "relaxation_settled": true, "thickest_mixed_layer_angstrom": 0.0, "contact_atoms": 40, "contact_atoms_over_3.6_angstrom_from_the_semiconductors": 27, "structure_from_the_learned_potential": {"lattice_angstrom": [[3.81, 5.388, 0.0], [-3.81, 5.388, 0.0], [-1.926, -1.378, 38.838]], "species": ["Ir", "Ir", "Ir", "Ir", "Ir", "Ir", "Ir", "Ir", "Ir", "Ir", "Ir", "Ir", "Zn", "Zn", "S", "S", "S", "S", "Zn", "Zn", "Zn", "Zn", "S", "S", "S", "S", "Zn", "Zn", "S", "S", "Zn", "Zn", "S", "S", "Zn", "Zn", "S", "S", "Zn", "Zn", "S", "S", "Zn", "Zn", "S", "S", "Zn", "Zn", "S", "S", "Zn", "Zn", "S", "S", "Zn", "Zn", "Zn", "Zn", "S", "S", "S", "S", "Zn", "Zn", "Ir", "Ir", "Ir", "Ir", "Ir", "Ir", "Ir", "Ir", "Ir", "Ir", "Ir", "Ir", "Ir", "Ir", "Ir", "Ir", "Ir", "Ir", "Ir", "Ir", "Ir", "Ir", "Ir", "Ir", "Ir", "Ir", "Ir", "Ir"], "cartesian_positions_angstrom": [[0.018, 0.345, -15.983], [0.007, 5.733, -15.983], [0.018, 8.425, -15.974], [0.007, 3.037, -15.972], [1.919, 4.384, -14.663], [-1.891, 4.389, -14.638], [1.917, 7.076, -14.613], [-1.892, 7.075, -14.605], [-0.001, 3.013, -13.277], [0.026, 8.401, -13.277], [0.018, 5.748, -13.269], [0.008, 0.361, -13.271], [-1.889, 7.123, -11.928], [1.921, 7.136, -11.913], [-0.274, 9.764, -11.494], [0.32, 4.376, -11.492], [-1.901, 6.75, -9.594], [1.909, 6.788, -9.565], [0.003, 10.84, -9.393], [0.005, 5.45, -9.396], [-1.903, 8.081, -7.659], [1.908, 8.102, -7.645], [-0.003, 9.423, -7.598], [0.008, 4.035, -7.598], [-1.904, 6.742, -5.741], [1.907, 6.748, -5.736], [-3.811, 5.398, -5.694], [0.005, 5.398, -5.695], [0.0, 9.429, -3.81], [0.0, 4.041, -3.81], [1.905, 2.694, -3.81], [1.905, 8.082, -3.81], [-1.905, 6.735, -1.905], [1.905, 6.735, -1.905], [0.0, 0.0, -1.905], [0.0, 5.388, -1.905], [0.0, 9.429, 0.0], [0.0, 4.041, 0.0], [-1.905, 8.082, 0.0], [-1.905, 2.694, 0.0], [-1.905, 6.735, 1.905], [1.905, 6.735, 1.905], [-3.81, 5.388, 1.905], [0.0, 5.388, 1.905], [0.0, 9.429, 3.81], [0.0, 4.041, 3.81], [1.905, 2.694, 3.81], [-1.905, 2.694, 3.81], [-1.905, 6.74, 5.739], [1.905, 6.743, 5.736], [-3.811, 5.395, 5.697], [0.002, 5.396, 5.697], [-0.005, 9.415, 7.596], [0.004, 4.028, 7.596], [1.905, 8.092, 7.65], [-1.906, 8.076, 7.66], [0.002, 5.442, 9.392], [0.005, 10.825, 9.396], [1.908, 6.771, 9.567], [-1.904, 6.743, 9.59], [0.225, 4.341, 11.481], [-0.252, 9.73, 11.483], [1.905, 7.106, 11.912], [-1.906, 7.11, 11.924], [-0.002, 5.718, 13.268], [-0.01, 0.329, 13.27], [-0.015, 2.984, 13.28], [0.01, 8.373, 13.28], [-1.912, 7.044, 14.602], [1.898, 7.044, 14.611], [-1.909, 4.358, 14.64], [1.901, 4.354, 14.658], [-0.009, 3.006, 15.969], [-0.001, 8.394, 15.97], [-0.009, 5.702, 15.982], [-0.001, 0.314, 15.983], [-1.912, 7.049, 17.362], [1.898, 4.352, 17.374], [1.899, 7.046, 17.365], [-1.912, 4.352, 17.371], [-0.008, 3.006, 18.754], [-0.008, 5.701, 18.753], [-0.006, 8.394, 18.75], [-0.006, 0.312, 18.753], [-1.913, 4.353, 20.084], [-1.911, 7.047, 20.083], [1.899, 4.353, 20.081], [1.897, 7.047, 20.084], [-0.008, 0.314, 21.473], [-0.008, 3.006, 21.462], [-0.007, 5.699, 21.471], [-0.008, 8.394, 21.466]]}, "structure_relaxed_in_r2scan": {"lattice_angstrom": [[3.81, 5.388, 0.0], [-3.81, 5.388, 0.0], [-1.921, -1.368, 38.791]], "species": ["Ir", "Ir", "Ir", "Ir", "Ir", "Ir", "Ir", "Ir", "Ir", "Ir", "Ir", "Ir", "Zn", "Zn", "S", "S", "S", "S", "Zn", "Zn", "Zn", "Zn", "S", "S", "S", "S", "Zn", "Zn", "S", "S", "Zn", "Zn", "S", "S", "Zn", "Zn", "S", "S", "Zn", "Zn", "S", "S", "Zn", "Zn", "S", "S", "Zn", "Zn", "S", "S", "Zn", "Zn", "S", "S", "Zn", "Zn", "Zn", "Zn", "S", "S", "S", "S", "Zn", "Zn", "Ir", "Ir", "Ir", "Ir", "Ir", "Ir", "Ir", "Ir", "Ir", "Ir", "Ir", "Ir", "Ir", "Ir", "Ir", "Ir", "Ir", "Ir", "Ir", "Ir", "Ir", "Ir", "Ir", "Ir", "Ir", "Ir", "Ir", "Ir"], "cartesian_positions_angstrom": [[0.011, 0.333, -15.965], [0.007, 5.723, -15.966], [0.012, 8.409, -15.958], [0.005, 3.021, -15.959], [1.914, 4.371, -14.691], [-1.896, 4.374, -14.664], [1.913, 7.059, -14.611], [-1.895, 7.061, -14.611], [0.014, 3.025, -13.258], [0.006, 8.412, -13.257], [0.022, 5.702, -13.268], [-0.006, 0.314, -13.269], [-1.897, 7.062, -11.944], [1.915, 7.172, -11.924], [-0.287, 9.762, -11.478], [0.307, 4.376, -11.478], [-1.898, 6.751, -9.585], [1.912, 6.796, -9.564], [0.004, 10.842, -9.393], [0.01, 5.455, -9.394], [-1.9, 8.088, -7.668], [1.91, 8.108, -7.652], [-0.002, 9.427, -7.589], [0.011, 4.04, -7.589], [-1.903, 6.748, -5.736], [1.907, 6.753, -5.731], [-3.81, 5.404, -5.698], [0.005, 5.404, -5.698], [0.0, 9.429, -3.81], [0.0, 4.041, -3.81], [1.905, 2.694, -3.81], [1.905, 8.082, -3.81], [-1.905, 6.735, -1.905], [1.905, 6.735, -1.905], [0.0, 0.0, -1.905], [0.0, 5.388, -1.905], [0.0, 9.429, 0.0], [0.0, 4.041, 0.0], [-1.905, 8.082, 0.0], [-1.905, 2.694, 0.0], [-1.905, 6.735, 1.905], [1.905, 6.735, 1.905], [-3.81, 5.388, 1.905], [0.0, 5.388, 1.905], [0.0, 9.429, 3.81], [0.0, 4.041, 3.81], [1.905, 2.694, 3.81], [-1.905, 2.694, 3.81], [-1.907, 6.746, 5.735], [1.903, 6.75, 5.731], [-3.814, 5.401, 5.699], [0.001, 5.401, 5.699], [-0.009, 9.422, 7.589], [0.002, 4.034, 7.589], [1.902, 8.101, 7.655], [-1.909, 8.083, 7.67], [-0.003, 5.446, 9.395], [-0.008, 10.834, 9.396], [1.9, 6.784, 9.566], [-1.911, 6.745, 9.585], [0.256, 4.35, 11.475], [-0.272, 9.736, 11.476], [1.899, 7.147, 11.926], [-1.911, 7.052, 11.945], [0.006, 5.684, 13.264], [-0.021, 0.294, 13.266], [-0.004, 3.005, 13.267], [-0.006, 8.395, 13.265], [-1.911, 7.041, 14.612], [1.897, 7.038, 14.616], [-1.912, 4.353, 14.665], [1.899, 4.349, 14.689], [-0.011, 2.997, 15.953], [-0.004, 8.383, 15.954], [-0.007, 5.698, 15.974], [-0.005, 0.31, 15.974], [-1.912, 7.045, 17.352], [1.898, 4.346, 17.366], [1.899, 7.047, 17.356], [-1.911, 4.345, 17.36], [-0.008, 3.001, 18.742], [-0.009, 5.699, 18.749], [-0.005, 8.389, 18.744], [-0.005, 0.31, 18.75], [-1.914, 4.35, 20.046], [-1.91, 7.042, 20.044], [1.9, 4.349, 20.047], [1.896, 7.041, 20.047], [-0.007, 0.304, 21.44], [-0.006, 3.004, 21.427], [-0.006, 5.693, 21.436], [-0.008, 8.393, 21.433]]}}, {"contact_face": "(111)", "contact_strains_percent": [1.1, -0.9], "area_angstrom2": 102.6, "formula": "Ir94S65Zn65", "electron_barrier_eV": 1.15, "hole_barrier_eV": 2.21, "interface_energy_J_per_m2": 1.8, "k_mesh": [6, 2, 1], "largest_force_eV_per_angstrom": 0.094, "relaxation_settled": true, "thickest_mixed_layer_angstrom": 0.2, "contact_atoms": 94, "contact_atoms_over_3.6_angstrom_from_the_semiconductors": 58, "structure_from_the_learned_potential": {"lattice_angstrom": [[0.0, 5.388, 0.0], [-19.049, 0.0, 0.0], [0.244, 2.681, 38.301]], "species": ["Ir", "Ir", "Ir", "Ir", "Ir", "Ir", "Ir", "Ir", "Ir", "Ir", "Ir", "Ir", "Ir", "Ir", "Ir", "Ir", "Ir", "Ir", "Ir", "Ir", "Ir", "Ir", "Ir", "Ir", "Ir", "Ir", "Ir", "Ir", "Ir", "Zn", "Ir", "Ir", "S", "S", "S", "Zn", "Zn", "Zn", "Zn", "S", "S", "S", "S", "Zn", "S", "Zn", "S", "S", "Zn", "Zn", "Zn", "Zn", "Zn", "Zn", "Zn", "Zn", "S", "S", "S", "S", "S", "S", "S", "S", "S", "S", "Zn", "Zn", "Zn", "Zn", "Zn", "S", "S", "S", "S", "S", "Zn", "Zn", "Zn", "Zn", "Zn", "S", "S", "S", "S", "S", "Zn", "Zn", "Zn", "Zn", "Zn", "S", "S", "S", "S", "S", "Zn", "Zn", "Zn", "Zn", "Zn", "S", "S", "S", "S", "S", "Zn", "Zn", "Zn", "Zn", "Zn", "S", "S", "S", "S", "S", "Zn", "Zn", "Zn", "Zn", "Zn", "S", "S", "S", "S", "S", "Zn", "Zn", "Zn", "Zn", "Zn", "S", "S", "S", "S", "S", "Zn", "Zn", "Zn", "Zn", "Zn", "Zn", "Zn", "Zn", "S", "Zn", "S", "S", "Zn", "S", "S", "S", "S", "Zn", "Zn", "Zn", "Zn", "S", "S", "S", "Ir", "Ir", "Zn", "Ir", "Ir", "Ir", "Ir", "Ir", "Ir", "Ir", "Ir", "Ir", "Ir", "Ir", "Ir", "Ir", "Ir", "Ir", "Ir", "Ir", "Ir", "Ir", "Ir", "Ir", "Ir", "Ir", "Ir", "Ir", "Ir", "Ir", "Ir", "Ir", "Ir", "Ir", "Ir", "Ir", "Ir", "Ir", "Ir", "Ir", "Ir", "Ir", "Ir", "Ir", "Ir", "Ir", "Ir", "Ir", "Ir", "Ir", "Ir", "Ir", "Ir", "Ir", "Ir", "Ir", "Ir", "Ir", "Ir", "Ir", "Ir", "Ir", "Ir", "Ir"], "cartesian_positions_angstrom": [[-10.591, 1.968, -15.923], [-3.453, 3.323, -15.875], [-10.623, 4.683, -15.912], [-3.463, 0.617, -15.857], [-8.21, 3.312, -15.86], [-8.202, 0.602, -15.843], [-13.007, 3.318, -15.829], [-1.07, 4.66, -15.802], [-17.733, 0.62, -15.773], [-5.856, 4.669, -15.791], [-12.991, 0.597, -15.817], [-17.737, 3.324, -15.76], [-15.397, 4.67, -15.759], [-1.025, 1.969, -15.774], [-15.358, 1.967, -15.771], [-5.813, 1.968, -15.755], [-9.801, 3.332, -13.786], [-2.688, 1.973, -13.714], [-12.141, 1.929, -13.732], [-9.809, 0.649, -13.696], [-7.456, 1.944, -13.674], [-2.684, 4.673, -13.625], [-5.017, 3.311, -13.586], [-12.096, 4.651, -13.589], [-0.318, 0.625, -13.561], [-14.524, 3.287, -13.552], [-7.481, 4.651, -13.55], [-0.334, 3.297, -13.526], [-14.485, 0.639, -13.528], [-16.938, 1.954, -13.538], [-5.067, 0.657, -13.471], [-16.936, 4.656, -13.374], [-15.219, 4.662, -11.86], [-18.662, 4.662, -11.842], [-4.138, 4.653, -11.84], [-1.393, 1.995, -11.61], [-6.084, 2.227, -11.515], [-13.312, 2.298, -11.502], [-9.481, 2.451, -11.462], [-11.566, 3.963, -11.351], [-7.653, 4.032, -11.265], [-17.125, 1.507, -9.68], [-1.855, 1.29, -9.534], [-3.831, 5.418, -9.556], [-9.565, 1.315, -9.484], [-11.469, 5.366, -9.522], [-13.374, 1.319, -9.464], [-5.718, 1.356, -9.448], [-7.638, 5.413, -9.427], [-15.344, 5.505, -9.445], [-18.872, 5.482, -9.434], [-17.125, 2.637, -7.671], [-1.882, 2.708, -7.637], [-9.549, 2.696, -7.599], [-13.345, 2.722, -7.597], [-5.719, 2.733, -7.575], [-3.788, 4.046, -7.681], [-19.02, 4.028, -7.659], [-15.262, 4.047, -7.652], [-11.441, 4.044, -7.603], [-7.636, 4.033, -7.57], [-13.349, 1.35, -5.715], [-9.533, 1.347, -5.707], [-5.699, 1.343, -5.712], [-1.894, 1.352, -5.741], [-17.147, 1.348, -5.727], [-11.441, 0.006, -5.699], [-7.626, 0.015, -5.687], [-3.795, -0.005, -5.724], [0.013, -0.01, -5.724], [-15.248, -0.006, -5.718], [-11.43, 4.041, -3.81], [-7.62, 4.041, -3.81], [-3.81, 4.041, -3.81], [0.0, 4.041, -3.81], [-15.24, 4.041, -3.81], [-9.525, 2.694, -3.81], [-5.715, 2.694, -3.81], [-1.905, 2.694, -3.81], [-17.144, 2.694, -3.81], [-13.335, 2.694, -3.81], [-9.525, 1.347, -1.905], [-5.715, 1.347, -1.905], [-1.905, 1.347, -1.905], [-17.144, 1.347, -1.905], [-13.335, 1.347, -1.905], [-7.62, 0.0, -1.905], [-3.81, 0.0, -1.905], [0.0, 0.0, -1.905], [-15.24, 0.0, -1.905], [-11.43, 0.0, -1.905], [-7.62, 4.041, 0.0], [-3.81, 4.041, 0.0], [0.0, 4.041, 0.0], [-15.24, 4.041, 0.0], [-11.43, 4.041, 0.0], [-5.715, 2.694, 0.0], [-1.905, 2.694, 0.0], [-17.144, 2.694, 0.0], [-13.335, 2.694, 0.0], [-9.525, 2.694, 0.0], [-5.715, 1.347, 1.905], [-1.905, 1.347, 1.905], [-17.144, 1.347, 1.905], [-13.335, 1.347, 1.905], [-9.525, 1.347, 1.905], [-3.81, 0.0, 1.905], [0.0, 0.0, 1.905], [-15.24, 0.0, 1.905], [-11.43, 0.0, 1.905], [-7.62, 0.0, 1.905], [-3.81, 4.041, 3.81], [0.0, 4.041, 3.81], [-15.24, 4.041, 3.81], [-11.43, 4.041, 3.81], [-7.62, 4.041, 3.81], [-1.905, 2.694, 3.81], [-17.144, 2.694, 3.81], [-13.335, 2.694, 3.81], [-9.525, 2.694, 3.81], [-5.715, 2.694, 3.81], [-1.898, 1.345, 5.705], [-17.129, 1.348, 5.712], [-13.331, 1.346, 5.725], [-9.535, 1.349, 5.74], [-5.73, 1.342, 5.712], [0.011, 0.007, 5.698], [-15.229, -0.008, 5.718], [-11.442, -0.013, 5.725], [-7.633, -0.008, 5.727], [-3.805, 0.013, 5.69], [-3.794, 4.03, 7.574], [-19.038, 4.04, 7.596], [-15.214, 4.041, 7.648], [-11.46, 4.02, 7.657], [-7.642, 4.04, 7.684], [-5.708, 2.728, 7.58], [-17.133, 2.721, 7.593], [-1.882, 2.691, 7.599], [-9.547, 2.703, 7.637], [-13.355, 2.628, 7.673], [-11.607, 5.471, 9.437], [-15.134, 5.493, 9.445], [-3.786, 5.404, 9.438], [-5.708, 1.347, 9.453], [-19.001, 5.368, 9.506], [-17.097, 1.316, 9.457], [-1.86, 1.31, 9.483], [-7.597, 5.411, 9.56], [-9.575, 1.281, 9.536], [-13.356, 1.497, 9.681], [-3.77, 4.017, 11.272], [-18.893, 3.962, 11.33], [-1.903, 2.477, 11.446], [-17.17, 2.279, 11.503], [-5.352, 2.222, 11.519], [-10.049, 1.974, 11.613], [-7.302, 4.635, 11.846], [-11.831, 4.644, 11.843], [-15.273, 4.647, 11.859], [-13.558, 4.639, 13.374], [-6.376, 0.643, 13.472], [-13.555, 1.94, 13.541], [-16.013, 0.621, 13.524], [-11.107, 3.281, 13.528], [-3.959, 4.636, 13.554], [-15.967, 3.271, 13.554], [-11.129, 0.608, 13.563], [-18.404, 4.63, 13.58], [-6.429, 3.293, 13.59], [-8.76, 4.657, 13.625], [-3.989, 1.928, 13.683], [-1.635, 0.63, 13.696], [-18.356, 1.911, 13.726], [-8.757, 1.956, 13.717], [-1.647, 3.307, 13.794], [-5.634, 1.952, 15.758], [-15.138, 1.95, 15.766], [-10.422, 1.953, 15.775], [-15.1, 4.654, 15.759], [-12.756, 3.31, 15.761], [-17.506, 0.582, 15.815], [-5.589, 4.653, 15.79], [-12.762, 0.604, 15.775], [-10.374, 4.644, 15.802], [-17.489, 3.303, 15.824], [-3.242, 0.587, 15.847], [-3.238, 3.296, 15.868], [-7.98, 0.602, 15.856], [-0.823, 4.666, 15.912], [-7.991, 3.308, 15.875], [-0.852, 1.951, 15.924], [-11.97, 1.958, 17.975], [-11.984, 4.655, 18.045], [-9.574, 0.608, 18.01], [-7.178, 1.957, 18.01], [-9.578, 3.312, 18.018], [-7.164, 4.655, 18.044], [-4.807, 0.611, 18.019], [-2.449, 1.968, 18.07], [-4.814, 3.317, 18.031], [-2.425, 4.662, 18.05], [-0.034, 0.619, 18.096], [-16.702, 1.968, 18.04], [-0.041, 3.308, 18.081], [-16.709, 4.662, 18.034], [-14.344, 0.613, 18.001], [-14.342, 3.311, 17.99], [-11.162, 0.616, 20.218], [-11.167, 3.314, 20.206], [-8.752, 4.664, 20.232], [-6.39, 0.625, 20.273], [-8.777, 1.97, 20.254], [-6.396, 3.308, 20.285], [-4.026, 4.653, 20.294], [-1.624, 0.62, 20.284], [-4.039, 1.962, 20.258], [-1.628, 3.303, 20.293], [-18.283, 4.655, 20.327], [-15.911, 0.619, 20.308], [-18.265, 1.963, 20.255], [-15.909, 3.309, 20.298], [-13.551, 4.664, 20.258], [-13.544, 1.97, 20.264]]}, "structure_relaxed_in_r2scan": {"lattice_angstrom": [[0.0, 5.388, 0.0], [-19.049, 0.0, 0.0], [0.256, 2.676, 38.263]], "species": ["Ir", "Ir", "Ir", "Ir", "Ir", "Ir", "Ir", "Ir", "Ir", "Ir", "Ir", "Ir", "Ir", "Ir", "Ir", "Ir", "Ir", "Ir", "Ir", "Ir", "Ir", "Ir", "Ir", "Ir", "Ir", "Ir", "Ir", "Ir", "Ir", "Zn", "Ir", "Ir", "S", "S", "S", "Zn", "Zn", "Zn", "Zn", "S", "S", "S", "S", "Zn", "S", "Zn", "S", "S", "Zn", "Zn", "Zn", "Zn", "Zn", "Zn", "Zn", "Zn", "S", "S", "S", "S", "S", "S", "S", "S", "S", "S", "Zn", "Zn", "Zn", "Zn", "Zn", "S", "S", "S", "S", "S", "Zn", "Zn", "Zn", "Zn", "Zn", "S", "S", "S", "S", "S", "Zn", "Zn", "Zn", "Zn", "Zn", "S", "S", "S", "S", "S", "Zn", "Zn", "Zn", "Zn", "Zn", "S", "S", "S", "S", "S", "Zn", "Zn", "Zn", "Zn", "Zn", "S", "S", "S", "S", "S", "Zn", "Zn", "Zn", "Zn", "Zn", "S", "S", "S", "S", "S", "Zn", "Zn", "Zn", "Zn", "Zn", "S", "S", "S", "S", "S", "Zn", "Zn", "Zn", "Zn", "Zn", "Zn", "Zn", "Zn", "S", "Zn", "S", "S", "Zn", "S", "S", "S", "S", "Zn", "Zn", "Zn", "Zn", "S", "S", "S", "Ir", "Ir", "Zn", "Ir", "Ir", "Ir", "Ir", "Ir", "Ir", "Ir", "Ir", "Ir", "Ir", "Ir", "Ir", "Ir", "Ir", "Ir", "Ir", "Ir", "Ir", "Ir", "Ir", "Ir", "Ir", "Ir", "Ir", "Ir", "Ir", "Ir", "Ir", "Ir", "Ir", "Ir", "Ir", "Ir", "Ir", "Ir", "Ir", "Ir", "Ir", "Ir", "Ir", "Ir", "Ir", "Ir", "Ir", "Ir", "Ir", "Ir", "Ir", "Ir", "Ir", "Ir", "Ir", "Ir", "Ir", "Ir", "Ir", "Ir", "Ir", "Ir", "Ir", "Ir"], "cartesian_positions_angstrom": [[-10.601, 1.973, -15.886], [-3.455, 3.326, -15.848], [-10.611, 4.678, -15.878], [-3.466, 0.633, -15.829], [-8.199, 3.312, -15.851], [-8.217, 0.613, -15.836], [-12.989, 3.312, -15.808], [-1.076, 4.666, -15.787], [-17.74, 0.623, -15.788], [-5.845, 4.668, -15.784], [-12.984, 0.606, -15.811], [-17.741, 3.33, -15.782], [-15.38, 4.667, -15.774], [-1.053, 1.975, -15.771], [-15.339, 1.966, -15.779], [-5.812, 1.972, -15.756], [-9.799, 3.343, -13.766], [-2.659, 1.981, -13.679], [-12.127, 1.931, -13.711], [-9.801, 0.646, -13.674], [-7.439, 1.941, -13.693], [-2.69, 4.676, -13.632], [-5.037, 3.316, -13.572], [-12.09, 4.663, -13.58], [-0.319, 0.628, -13.564], [-14.505, 3.318, -13.568], [-7.49, 4.657, -13.534], [-0.328, 3.306, -13.528], [-14.487, 0.616, -13.552], [-16.933, 1.97, -13.558], [-5.061, 0.661, -13.495], [-16.893, 4.666, -13.37], [-15.185, 4.672, -11.838], [-18.642, 4.672, -11.87], [-4.151, 4.67, -11.869], [-1.35, 1.987, -11.591], [-6.085, 2.205, -11.516], [-13.344, 2.246, -11.527], [-9.552, 2.44, -11.46], [-11.601, 3.97, -11.329], [-7.675, 3.988, -11.256], [-17.121, 1.505, -9.684], [-1.85, 1.272, -9.516], [-3.841, 5.416, -9.566], [-9.57, 1.316, -9.465], [-11.478, 5.373, -9.529], [-13.384, 1.328, -9.448], [-5.728, 1.342, -9.436], [-7.652, 5.39, -9.457], [-15.341, 5.499, -9.45], [-18.863, 5.481, -9.426], [-17.12, 2.625, -7.683], [-1.884, 2.704, -7.643], [-9.552, 2.704, -7.604], [-13.342, 2.732, -7.603], [-5.728, 2.732, -7.583], [-3.791, 4.04, -7.683], [-19.018, 4.018, -7.654], [-15.266, 4.045, -7.646], [-11.443, 4.05, -7.594], [-7.637, 4.036, -7.565], [-13.352, 1.353, -5.711], [-9.533, 1.349, -5.701], [-5.7, 1.344, -5.708], [-1.895, 1.35, -5.737], [-17.148, 1.347, -5.723], [-11.442, 0.012, -5.706], [-7.626, 0.019, -5.694], [-3.797, -0.008, -5.735], [0.012, -0.012, -5.73], [-15.249, -0.007, -5.725], [-11.43, 4.041, -3.81], [-7.62, 4.041, -3.81], [-3.81, 4.041, -3.81], [0.0, 4.041, -3.81], [-15.24, 4.041, -3.81], [-9.525, 2.694, -3.81], [-5.715, 2.694, -3.81], [-1.905, 2.694, -3.81], [-17.144, 2.694, -3.81], [-13.335, 2.694, -3.81], [-9.525, 1.347, -1.905], [-5.715, 1.347, -1.905], [-1.905, 1.347, -1.905], [-17.144, 1.347, -1.905], [-13.335, 1.347, -1.905], [-7.62, 0.0, -1.905], [-3.81, 0.0, -1.905], [0.0, 0.0, -1.905], [-15.24, 0.0, -1.905], [-11.43, 0.0, -1.905], [-7.62, 4.041, 0.0], [-3.81, 4.041, 0.0], [0.0, 4.041, 0.0], [-15.24, 4.041, 0.0], [-11.43, 4.041, 0.0], [-5.715, 2.694, 0.0], [-1.905, 2.694, 0.0], [-17.144, 2.694, 0.0], [-13.335, 2.694, 0.0], [-9.525, 2.694, 0.0], [-5.715, 1.347, 1.905], [-1.905, 1.347, 1.905], [-17.144, 1.347, 1.905], [-13.335, 1.347, 1.905], [-9.525, 1.347, 1.905], [-3.81, 0.0, 1.905], [0.0, 0.0, 1.905], [-15.24, 0.0, 1.905], [-11.43, 0.0, 1.905], [-7.62, 0.0, 1.905], [-3.81, 4.041, 3.81], [0.0, 4.041, 3.81], [-15.24, 4.041, 3.81], [-11.43, 4.041, 3.81], [-7.62, 4.041, 3.81], [-1.905, 2.694, 3.81], [-17.144, 2.694, 3.81], [-13.335, 2.694, 3.81], [-9.525, 2.694, 3.81], [-5.715, 2.694, 3.81], [-1.899, 1.347, 5.7], [-17.128, 1.35, 5.71], [-13.331, 1.345, 5.722], [-9.535, 1.347, 5.737], [-5.731, 1.342, 5.709], [0.011, 0.011, 5.705], [-15.231, -0.008, 5.725], [-11.442, -0.015, 5.732], [-7.633, -0.01, 5.738], [-3.806, 0.016, 5.697], [-3.795, 4.034, 7.569], [-19.039, 4.045, 7.589], [-15.214, 4.042, 7.645], [-11.463, 4.012, 7.654], [-7.641, 4.034, 7.685], [-5.703, 2.727, 7.588], [-17.137, 2.73, 7.601], [-1.882, 2.699, 7.605], [-9.547, 2.697, 7.646], [-13.361, 2.618, 7.684], [-11.621, 5.472, 9.428], [-15.142, 5.491, 9.452], [-3.78, 5.385, 9.467], [-5.706, 1.333, 9.441], [-19.001, 5.375, 9.516], [-17.094, 1.325, 9.445], [-1.862, 1.314, 9.467], [-7.594, 5.408, 9.571], [-9.585, 1.265, 9.521], [-13.361, 1.497, 9.685], [-3.759, 3.976, 11.263], [-18.869, 3.972, 11.314], [-1.841, 2.473, 11.444], [-17.149, 2.229, 11.531], [-5.352, 2.192, 11.522], [-10.095, 1.972, 11.597], [-7.297, 4.655, 11.874], [-11.856, 4.656, 11.875], [-15.313, 4.657, 11.844], [-13.605, 4.65, 13.377], [-6.389, 0.644, 13.503], [-13.566, 1.954, 13.563], [-16.014, 0.601, 13.557], [-11.122, 3.29, 13.534], [-3.96, 4.639, 13.54], [-15.996, 3.302, 13.575], [-11.13, 0.612, 13.569], [-18.414, 4.645, 13.578], [-6.412, 3.298, 13.575], [-8.759, 4.659, 13.638], [-4.012, 1.924, 13.703], [-1.651, 0.628, 13.684], [-18.378, 1.915, 13.713], [-8.79, 1.965, 13.686], [-1.655, 3.321, 13.776], [-5.64, 1.955, 15.764], [-15.163, 1.949, 15.784], [-10.398, 1.958, 15.777], [-15.121, 4.65, 15.778], [-12.76, 3.312, 15.787], [-17.518, 0.588, 15.815], [-5.608, 4.651, 15.793], [-12.761, 0.606, 15.793], [-10.376, 4.649, 15.793], [-17.514, 3.295, 15.812], [-3.235, 0.596, 15.845], [-3.255, 3.294, 15.862], [-7.986, 0.615, 15.838], [-0.842, 4.66, 15.884], [-7.997, 3.309, 15.856], [-0.851, 1.955, 15.894], [-11.97, 1.96, 17.975], [-11.982, 4.656, 18.024], [-9.566, 0.61, 18.006], [-7.18, 1.959, 18.019], [-9.569, 3.32, 18.007], [-7.171, 4.656, 18.035], [-4.809, 0.612, 18.016], [-2.441, 1.97, 18.071], [-4.814, 3.314, 18.031], [-2.423, 4.662, 18.045], [-0.043, 0.621, 18.085], [-16.713, 1.968, 18.038], [-0.041, 3.297, 18.08], [-16.713, 4.661, 18.025], [-14.341, 0.613, 17.992], [-14.341, 3.31, 17.986], [-11.156, 0.603, 20.191], [-11.154, 3.315, 20.185], [-8.756, 4.663, 20.201], [-6.384, 0.62, 20.242], [-8.774, 1.968, 20.228], [-6.388, 3.305, 20.256], [-4.017, 4.652, 20.253], [-1.628, 0.625, 20.264], [-4.027, 1.961, 20.238], [-1.631, 3.303, 20.266], [-18.277, 4.652, 20.294], [-15.905, 0.616, 20.282], [-18.265, 1.961, 20.246], [-15.906, 3.306, 20.276], [-13.534, 4.662, 20.23], [-13.533, 1.967, 20.244]]}}, {"contact_face": "(110)", "contact_strains_percent": [-0.9, -0.9], "area_angstrom2": 61.6, "formula": "Ir58S42Zn44", "electron_barrier_eV": 1.53, "hole_barrier_eV": 1.83, "interface_energy_J_per_m2": 1.93, "k_mesh": [4, 4, 1], "largest_force_eV_per_angstrom": 0.088, "relaxation_settled": true, "thickest_mixed_layer_angstrom": 0.1, "contact_atoms": 58, "contact_atoms_over_3.6_angstrom_from_the_semiconductors": 34, "structure_from_the_learned_potential": {"lattice_angstrom": [[3.81, 5.388, 0.0], [-7.62, 5.388, 0.0], [-1.271, -3.153, 40.783]], "species": ["Ir", "Ir", "Ir", "Ir", "Ir", "Ir", "Ir", "Ir", "Ir", "Ir", "Ir", "Ir", "Zn", "Ir", "Ir", "Ir", "Ir", "Ir", "Zn", "S", "Zn", "S", "Zn", "S", "S", "S", "S", "Zn", "Zn", "Zn", "Zn", "Zn", "Zn", "S", "S", "S", "S", "S", "S", "Zn", "Zn", "Zn", "S", "S", "S", "Zn", "Zn", "Zn", "S", "S", "S", "Zn", "Zn", "Zn", "S", "S", "S", "Zn", "Zn", "Zn", "S", "S", "S", "Zn", "Zn", "Zn", "S", "S", "S", "Zn", "Zn", "Zn", "S", "S", "S", "Zn", "Zn", "Zn", "S", "S", "S", "Zn", "Zn", "Zn", "Zn", "Zn", "S", "S", "Zn", "S", "Zn", "S", "S", "Zn", "Zn", "S", "Zn", "S", "S", "Zn", "S", "Zn", "Ir", "Ir", "Ir", "Ir", "Ir", "Zn", "Ir", "Ir", "Ir", "Ir", "Ir", "Ir", "Ir", "Ir", "Ir", "Ir", "Ir", "Ir", "Ir", "Ir", "Ir", "Ir", "Ir", "Ir", "Ir", "Ir", "Ir", "Ir", "Ir", "Ir", "Ir", "Ir", "Ir", "Ir", "Ir", "Ir", "Ir", "Ir", "Ir", "Ir", "Ir", "Ir"], "cartesian_positions_angstrom": [[-6.381, 7.118, -16.041], [-1.275, 8.898, -16.028], [-2.562, 4.429, -16.007], [2.523, 6.245, -16.0], [-3.849, 8.006, -16.01], [-0.027, 5.346, -15.996], [-3.168, 10.243, -14.727], [1.866, 3.981, -14.709], [-4.473, 5.803, -14.652], [-0.676, 3.08, -14.624], [-1.94, 6.684, -14.604], [0.647, 7.537, -14.565], [-6.359, 7.073, -13.395], [-1.292, 8.922, -13.344], [2.6, 6.159, -13.331], [-2.587, 4.478, -13.306], [-0.017, 5.288, -13.302], [-3.878, 8.088, -13.278], [-2.001, 6.78, -11.96], [-4.113, 9.988, -11.755], [-1.73, 2.533, -11.573], [-3.828, 3.894, -11.418], [-5.59, 8.2, -11.29], [0.082, 4.095, -11.286], [-1.936, 6.68, -9.614], [-5.686, 6.748, -9.504], [1.908, 6.8, -9.492], [-3.824, 10.849, -9.53], [-3.83, 5.347, -9.519], [0.027, 5.452, -9.415], [-1.923, 8.06, -7.692], [-5.71, 8.092, -7.59], [-1.895, 2.722, -7.588], [-3.802, 9.439, -7.68], [-3.832, 4.017, -7.62], [0.014, 4.053, -7.568], [-1.918, 6.747, -5.748], [-5.713, 6.729, -5.711], [-1.896, 1.347, -5.707], [-3.812, 5.38, -5.717], [-7.616, 5.378, -5.728], [-0.003, 5.413, -5.685], [-3.81, 4.041, -3.81], [-3.81, 9.429, -3.81], [0.0, 4.041, -3.81], [-1.905, 8.082, -3.81], [-5.715, 8.082, -3.81], [-1.905, 2.694, -3.81], [-1.905, 6.735, -1.905], [-5.715, 6.735, -1.905], [-1.905, 1.347, -1.905], [-3.81, 5.388, -1.905], [-3.81, 10.776, -1.905], [0.0, 5.388, -1.905], [-3.81, 4.041, 0.0], [-3.81, 9.429, 0.0], [0.0, 4.041, 0.0], [-1.905, 8.082, 0.0], [-5.715, 8.082, 0.0], [-1.905, 2.694, 0.0], [-1.905, 6.735, 1.905], [-5.715, 6.735, 1.905], [-1.905, 1.347, 1.905], [-3.81, 5.388, 1.905], [-7.62, 5.388, 1.905], [0.0, 5.388, 1.905], [-3.81, 4.041, 3.81], [-3.81, 9.429, 3.81], [0.0, 4.041, 3.81], [-1.905, 8.082, 3.81], [-5.715, 8.082, 3.81], [-1.905, 2.694, 3.81], [-1.903, 6.734, 5.702], [-5.717, 6.726, 5.715], [-1.904, 1.346, 5.728], [-3.805, 5.39, 5.704], [-7.625, 5.377, 5.729], [0.002, 5.388, 5.708], [-3.8, 4.041, 7.606], [0.005, 4.034, 7.614], [-3.822, 9.428, 7.66], [-1.902, 8.098, 7.586], [-5.72, 8.063, 7.623], [-1.9, 2.684, 7.643], [-3.796, 5.412, 9.489], [0.01, 5.393, 9.495], [-1.886, 6.74, 9.469], [-5.738, 6.701, 9.526], [-3.827, 10.745, 9.603], [1.916, 6.74, 9.59], [-1.872, 8.134, 11.321], [-3.803, 4.102, 11.394], [0.033, 4.046, 11.407], [-1.915, 2.76, 11.44], [-5.733, 8.029, 11.425], [-3.835, 9.36, 11.522], [0.134, 5.497, 13.192], [-1.818, 6.777, 13.189], [-5.732, 6.574, 13.321], [-3.626, 5.216, 13.479], [-2.203, 1.896, 13.66], [-3.911, 9.461, 13.865], [1.836, 5.383, 15.182], [-1.919, 7.967, 15.208], [-4.488, 7.155, 15.21], [-3.112, 3.451, 15.234], [-7.002, 6.216, 15.248], [-0.64, 4.367, 15.294], [-5.065, 4.828, 16.468], [-3.841, 9.365, 16.504], [-2.577, 5.759, 16.527], [1.244, 3.096, 16.553], [-0.038, 6.66, 16.616], [-1.261, 2.148, 16.63], [-1.932, 8.028, 17.902], [1.869, 5.299, 17.908], [-3.188, 3.536, 17.906], [-4.465, 7.113, 17.907], [-6.989, 6.192, 17.924], [-0.663, 4.411, 17.946], [1.264, 3.065, 19.28], [-2.578, 5.774, 19.274], [-1.283, 2.166, 19.311], [-3.827, 9.358, 19.304], [-5.1, 4.869, 19.297], [-0.032, 6.668, 19.306], [-7.005, 6.211, 20.675], [-3.192, 3.519, 20.665], [1.878, 5.316, 20.67], [-4.467, 7.112, 20.68], [-1.925, 8.01, 20.669], [-0.657, 4.418, 20.684], [-3.833, 9.358, 22.005], [-0.024, 6.668, 22.004], [1.255, 3.068, 22.015], [-5.104, 4.865, 22.02], [-2.562, 5.762, 22.005], [-1.291, 2.172, 22.015], [-4.46, 7.108, 23.373], [-0.656, 4.418, 23.378], [-7.02, 6.221, 23.385], [-1.913, 8.006, 23.404], [-3.192, 3.52, 23.394], [1.867, 5.328, 23.406]]}, "structure_relaxed_in_r2scan": {"lattice_angstrom": [[3.81, 5.388, 0.0], [-7.62, 5.388, 0.0], [-1.265, -3.153, 40.737]], "species": ["Ir", "Ir", "Ir", "Ir", "Ir", "Ir", "Ir", "Ir", "Ir", "Ir", "Ir", "Ir", "Zn", "Ir", "Ir", "Ir", "Ir", "Ir", "Zn", "S", "Zn", "S", "Zn", "S", "S", "S", "S", "Zn", "Zn", "Zn", "Zn", "Zn", "Zn", "S", "S", "S", "S", "S", "S", "Zn", "Zn", "Zn", "S", "S", "S", "Zn", "Zn", "Zn", "S", "S", "S", "Zn", "Zn", "Zn", "S", "S", "S", "Zn", "Zn", "Zn", "S", "S", "S", "Zn", "Zn", "Zn", "S", "S", "S", "Zn", "Zn", "Zn", "S", "S", "S", "Zn", "Zn", "Zn", "S", "S", "S", "Zn", "Zn", "Zn", "Zn", "Zn", "S", "S", "Zn", "S", "Zn", "S", "S", "Zn", "Zn", "S", "Zn", "S", "S", "Zn", "S", "Zn", "Ir", "Ir", "Ir", "Ir", "Ir", "Zn", "Ir", "Ir", "Ir", "Ir", "Ir", "Ir", "Ir", "Ir", "Ir", "Ir", "Ir", "Ir", "Ir", "Ir", "Ir", "Ir", "Ir", "Ir", "Ir", "Ir", "Ir", "Ir", "Ir", "Ir", "Ir", "Ir", "Ir", "Ir", "Ir", "Ir", "Ir", "Ir", "Ir", "Ir", "Ir", "Ir"], "cartesian_positions_angstrom": [[-6.378, 7.112, -16.045], [-1.291, 8.914, -15.996], [-2.562, 4.428, -15.98], [2.521, 6.227, -15.973], [-3.854, 8.01, -16.003], [-0.021, 5.307, -15.976], [-3.192, 10.246, -14.728], [1.867, 3.98, -14.697], [-4.467, 5.797, -14.657], [-0.668, 3.072, -14.629], [-1.938, 6.694, -14.628], [0.629, 7.54, -14.57], [-6.37, 7.071, -13.37], [-1.282, 8.931, -13.316], [2.581, 6.151, -13.313], [-2.59, 4.47, -13.298], [-0.022, 5.286, -13.296], [-3.88, 8.1, -13.261], [-1.988, 6.758, -11.976], [-4.1, 10.005, -11.759], [-1.712, 2.523, -11.556], [-3.812, 3.904, -11.418], [-5.562, 8.228, -11.264], [0.09, 4.08, -11.278], [-1.935, 6.679, -9.612], [-5.687, 6.739, -9.501], [1.908, 6.797, -9.468], [-3.831, 10.842, -9.537], [-3.83, 5.348, -9.521], [0.026, 5.443, -9.431], [-1.922, 8.06, -7.698], [-5.712, 8.087, -7.597], [-1.89, 2.725, -7.585], [-3.803, 9.434, -7.679], [-3.831, 4.016, -7.618], [0.017, 4.052, -7.567], [-1.917, 6.745, -5.746], [-5.714, 6.729, -5.708], [-1.894, 1.348, -5.7], [-3.813, 5.38, -5.723], [-7.617, 5.374, -5.736], [-0.002, 5.412, -5.691], [-3.81, 4.041, -3.81], [-3.81, 9.429, -3.81], [0.0, 4.041, -3.81], [-1.905, 8.082, -3.81], [-5.715, 8.082, -3.81], [-1.905, 2.694, -3.81], [-1.905, 6.735, -1.905], [-5.715, 6.735, -1.905], [-1.905, 1.347, -1.905], [-3.81, 5.388, -1.905], [-3.81, 10.776, -1.905], [0.0, 5.388, -1.905], [-3.81, 4.041, 0.0], [-3.81, 9.429, 0.0], [0.0, 4.041, 0.0], [-1.905, 8.082, 0.0], [-5.715, 8.082, 0.0], [-1.905, 2.694, 0.0], [-1.905, 6.735, 1.905], [-5.715, 6.735, 1.905], [-1.905, 1.347, 1.905], [-3.81, 5.388, 1.905], [-7.62, 5.388, 1.905], [0.0, 5.388, 1.905], [-3.81, 4.041, 3.81], [-3.81, 9.429, 3.81], [0.0, 4.041, 3.81], [-1.905, 8.082, 3.81], [-5.715, 8.082, 3.81], [-1.905, 2.694, 3.81], [-1.902, 6.738, 5.704], [-5.717, 6.73, 5.717], [-1.903, 1.349, 5.731], [-3.805, 5.391, 5.709], [-7.625, 5.376, 5.736], [0.002, 5.387, 5.716], [-3.797, 4.044, 7.605], [0.004, 4.033, 7.618], [-3.82, 9.428, 7.662], [-1.9, 8.101, 7.596], [-5.719, 8.065, 7.631], [-1.901, 2.683, 7.653], [-3.791, 5.416, 9.495], [0.008, 5.389, 9.508], [-1.882, 6.744, 9.475], [-5.735, 6.704, 9.528], [-3.826, 10.749, 9.612], [1.915, 6.738, 9.594], [-1.873, 8.134, 11.342], [-3.802, 4.102, 11.382], [0.031, 4.04, 11.413], [-1.922, 2.755, 11.457], [-5.732, 8.036, 11.43], [-3.837, 9.367, 11.524], [0.157, 5.526, 13.178], [-1.807, 6.77, 13.19], [-5.715, 6.596, 13.33], [-3.609, 5.215, 13.47], [-2.201, 1.917, 13.678], [-3.902, 9.442, 13.887], [1.838, 5.398, 15.182], [-1.917, 7.972, 15.213], [-4.492, 7.152, 15.212], [-3.127, 3.457, 15.234], [-6.99, 6.224, 15.231], [-0.65, 4.371, 15.287], [-5.08, 4.834, 16.51], [-3.838, 9.375, 16.529], [-2.573, 5.76, 16.538], [1.251, 3.099, 16.571], [-0.036, 6.66, 16.616], [-1.277, 2.153, 16.636], [-1.926, 7.996, 17.892], [1.868, 5.314, 17.919], [-3.182, 3.52, 17.894], [-4.462, 7.113, 17.896], [-7.006, 6.205, 17.904], [-0.657, 4.412, 17.971], [1.258, 3.049, 19.282], [-2.586, 5.775, 19.277], [-1.282, 2.164, 19.311], [-3.83, 9.355, 19.298], [-5.099, 4.868, 19.29], [-0.032, 6.667, 19.302], [-7.002, 6.209, 20.677], [-3.193, 3.518, 20.664], [1.882, 5.314, 20.667], [-4.469, 7.116, 20.672], [-1.918, 8.007, 20.661], [-0.662, 4.428, 20.684], [-3.828, 9.35, 21.972], [-0.017, 6.663, 21.981], [1.254, 3.071, 22.004], [-5.104, 4.865, 21.982], [-2.564, 5.762, 21.99], [-1.291, 2.179, 21.98], [-4.462, 7.102, 23.343], [-0.657, 4.414, 23.359], [-7.02, 6.219, 23.355], [-1.911, 7.999, 23.367], [-3.194, 3.51, 23.37], [1.864, 5.324, 23.378]]}}], "notes_on_the_results": {"notes": ["the chemical potentials given are in the middle of the range that the two crystals allow; the search could add or remove atoms at those, as if from a reservoir, and the interface energy includes what that gained; had the two crystals been their only source, with pure elements left over, the same cells would give about 1.9 J/m², or less if those elements reacted in turn", "the calculated gap is 0.2 to 0.4 eV narrower than the measured one"]}, "run_times": ["structure search with the learned potential PET-MAD, 6 runs (92 to 224 atoms): 431 to 1,412 s each on 16 vCPUs (AMD EPYC).", "r²SCAN relaxation in our DFT code, 2 runs (92 to 144 atoms): 94 to 153 s each on 16 vCPUs (AMD EPYC).", "r²SCAN single point in our DFT code (92 atoms): 238 s on 16 vCPUs (AMD EPYC).", "r²SCAN relaxation in our DFT code (224 atoms): 345 s on 60 vCPUs (AMD EPYC).", "r²SCAN single point in our DFT code (224 atoms): 336 s on 60 vCPUs (AMD EPYC).", "r²SCAN single point in our DFT code (144 atoms): 736 s on 16 vCPUs (Intel Xeon)."]}